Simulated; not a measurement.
{"material": "amorphous SiO₂/largely crystalline HfO₂ with an oxide layer of 50% Nb and 50% Y", "family": "dipole layers between amorphous silica and largely crystalline hafnia", "design": {"dopant": "Nb", "codopant": "Y", "share": 50}, "added_cations_1e14_per_cm2": {"Nb": 3.63, "Y": 3.63}, "method": "Learned potentials made this structure. NEP89 quenched the two films, and PET-MAD relaxed them, and then, with every mass set to 25 u, melted the middle of the stack at 5000 K, held it at 3200 K for 4.5 ps, cooled it to 1400 K in 9 ps and then to 100 K, and relaxed it. r²SCAN at 500 eV (PAW, Γ point, dipole correction) then relaxed it for up to 12 steps, towards 0.12 eV/Å. Atoms tagged 0 stayed where the potentials put them, and those tagged 2 moved as one body. The undoped stacks' and crystalline oxides' values were calculated beforehand in the DFT code, with the same PAW files. A threshold shift is the vacuum step of a blank, which is the same stack with a layer of HfO₂, less this stack's.", "check_against_measurements": "This method missed its check: for six elements, differences between mean shifts were 0.32 V off, where 0.25 was allowed and predicting no change gives 0.44. That supports a large change's direction, and not its size. The other quantities are unchecked. No measured shift was compared for Nb. Measured with Y alone, in other stacks: −0.14 V for 0.1 nm of its oxide, and −0.22 V for 0.7 nm (Zheng et al., IEEE Transactions on Electron Devices, 2022).", "limits": "There is no silicon channel, gate metal or fixed charge, and the layer was put at the interface by hand. The potentials have no explicit long-range electrostatics. PET-MAD's energies favour large dipoles more than r²SCAN's do, so it probably exaggerates differences between layers. The slab's free faces can set its gap. The melt's height is fixed by an assumed volume for each oxide, which the added thickness mostly repeats.", "note": "This is one small glass. Its step scatters from glass to glass by 0.6 to 1.2 V, depending on the layer, so only the mean of many is a prediction. A state's shares are as the DFT code divides it among the atoms, and another division would give other shares.", "zero_of_the_shifts": "The blank only adds HfO₂ to HfO₂, which should shift nothing, yet its vacuum step lies 0.26 ± 0.05 V from that of the stack with no layer, for an unknown cause. So the zero of these shifts is unsure by about that much, and those from the blank were mostly more negative than the measured ones. This layer's mean shift is negative from the blank and positive from the stack with no layer, so the calculation doesn't show which way it moves a threshold.", "threshold_shift_of_all_cells_V": {"mean": -0.158, "standard_error": 0.061, "cells": 126, "mean_from_the_stack_with_no_layer": 0.104}, "r2SCAN": {"vacuum_step_hafnia_less_silica_eV": -1.393, "slab_gap_eV": 3.271, "highest_filled_state_shares": {"Si": 0.0, "O": 0.95, "Hf": 0.04, "Nb": 0.0, "Y": 0.0}, "lowest_empty_state_shares": {"Si": 0.01, "O": 0.3, "Hf": 0.01, "Nb": 0.65, "Y": 0.02}, "threshold_shift_V": -0.628, "largest_force_left_eV_per_angstrom": 0.193, "dopants": {"Nb": {"effective_coordination_number": 4.71, "oxygen_bond_angstrom": 1.924, "share_of_its_oxygens_on_Si": 0.35, "share_of_its_oxygens_on_Hf": 0.45}, "Y": {"effective_coordination_number": 5.49, "oxygen_bond_angstrom": 2.271, "share_of_its_oxygens_on_Si": 0.53, "share_of_its_oxygens_on_Hf": 0.42}}, "Si_O_Si_bridges": 40, "oxygens_on_one_Si": 16, "O_O_bonds": 0}, "structure_from_the_learned_potentials": {"cell_angstrom": [10.5, 10.5, 29.0], "elements": "Si O O Si O O Si O O O O O O O O O O O Si Si O Si O O O O Si Si O O Si O O Si Si O Si O Si Si O O O O Si Si O O O O O O O Si Si O O O Si Si Si O O Si O O O Si O O O Si O Hf Hf O Hf O O O Hf O O Hf O O O O O O Hf Hf Hf O O O O Hf O Hf Hf O O Hf Hf O O Hf O Hf Hf O Hf O Hf O Hf O O O O O Hf O O Hf O O O Hf O O O O O O O O O O O Hf O Hf Nb O O Y Nb Y Nb O Y O O O O O O O O O O Y Nb O O O", "tags": "110110010111001001101111011001000100010100000111100100100011011010001010111222122112212221121211222211121221122221121111221122121121211221221112111111111111111111111111", "positions_angstrom": [[6.811, 0.592, 11.297], [3.629, 6.869, 9.492], [6.627, 9.704, 5.243], [1.507, 1.496, 12.04], [8.988, 6.143, 11.65], [6.718, 4.893, 7.437], [4.509, 2.993, 8.15], [5.879, 2.957, 9.025], [7.6, 8.615, 7.535], [2.389, 4.132, 13.328], [4.56, 8.072, 11.595], [6.645, 10.316, 9.811], [5.556, 5.339, 5.1], [1.045, 4.351, 5.761], [4.032, 9.528, 9.586], [8.348, 3.036, 8.1], [1.243, 9.675, 5.374], [7.632, 4.93, 9.822], [2.832, 4.688, 11.83], [0.204, 8.68, 6.151], [6.591, 10.027, 12.582], [9.88, 9.097, 16.742], [5.672, 1.725, 11.528], [0.765, 8.56, 10.306], [4.457, 6.346, 7.22], [0.585, 2.143, 13.202], [4.63, 8.049, 9.988], [7.862, 9.688, 6.32], [9.864, 2.401, 6.064], [10.017, 4.166, 10.089], [4.021, 10.445, 8.26], [7.293, 3.114, 5.652], [2.915, 6.08, 5.127], [0.82, 3.282, 9.769], [3.371, 5.82, 8.282], [4.822, 3.277, 6.571], [7.117, 3.914, 8.681], [8.817, 8.918, 9.726], [1.555, 5.878, 6.016], [9.122, 5.494, 10.178], [3.652, 4.265, 8.7], [3.831, 10.454, 5.14], [1.917, 5.953, 7.598], [3.85, 1.557, 8.349], [6.113, 4.17, 6.098], [4.493, 2.519, 12.328], [6.18, 7.828, 9.532], [2.573, 6.231, 11.955], [10.496, 7.649, 16.349], [1.891, 1.73, 5.992], [5.171, 9.845, 7.278], [4.345, 4.049, 11.724], [8.015, 0.734, 6.809], [0.844, 2.901, 6.497], [9.151, 7.035, 13.013], [9.223, 9.119, 5.642], [2.683, 10.059, 7.424], [0.941, 3.118, 8.11], [10.252, 8.176, 9.145], [7.269, 8.966, 9.116], [2.395, 0.167, 5.938], [1.629, 2.184, 15.758], [6.48, 4.248, 15.847], [8.362, 2.306, 6.63], [3.085, 1.795, 11.951], [4.749, 7.971, 5.221], [0.517, 7.113, 5.759], [4.431, 6.442, 5.605], [9.748, 6.611, 9.119], [0.293, 8.938, 7.758], [0.799, 1.825, 10.542], [5.069, 9.499, 5.679], [6.718, 0.268, 19.819], [6.642, 2.322, 19.556], [5.621, 8.152, 13.293], [3.61, 9.084, 22.081], [4.727, 7.336, 22.369], [6.092, 0.333, 23.842], [2.086, 7.598, 19.706], [3.608, 5.589, 22.081], [4.725, 0.335, 22.367], [1.79, 0.236, 19.369], [8.325, 1.043, 11.35], [7.391, 9.078, 23.47], [3.61, 2.087, 22.079], [10.18, 7.324, 20.333], [8.86, 5.582, 22.081], [6.136, 2.079, 21.883], [8.535, 0.329, 23.892], [8.1, 1.998, 18.283], [4.047, 9.144, 15.818], [2.142, 9.083, 23.474], [1.068, 5.726, 19.691], [3.286, 3.837, 23.893], [2.715, 5.687, 18.226], [5.108, 3.902, 20.236], [8.535, 3.827, 23.891], [4.724, 3.838, 22.367], [8.54, 7.331, 23.898], [7.387, 2.078, 23.468], [2.103, 0.681, 17.315], [7.441, 7.538, 19.653], [5.695, 6.561, 14.494], [2.139, 2.085, 23.469], [3.746, 7.334, 18.509], [0.843, 3.835, 23.843], [8.861, 9.078, 22.08], [0.715, 9.072, 19.773], [5.406, 5.579, 18.105], [9.979, 7.33, 22.373], [9.975, 3.83, 22.368], [0.89, 9.074, 21.89], [7.39, 5.579, 23.47], [9.781, 0.033, 20.368], [8.056, 9.383, 19.947], [3.291, 7.337, 23.9], [1.367, 2.317, 19.824], [10.328, 5.462, 18.103], [2.895, 2.223, 18.393], [5.424, 2.553, 18.058], [6.138, 9.077, 21.886], [6.098, 7.331, 23.843], [3.913, 3.957, 18.552], [2.361, 4.06, 20.021], [6.093, 3.833, 23.841], [2.139, 5.586, 23.473], [2.757, 9.064, 17.443], [0.886, 2.079, 21.885], [7.682, 4.227, 19.495], [9.322, 3.522, 18.308], [6.137, 5.58, 21.885], [8.436, 9.294, 16.018], [0.888, 5.579, 21.887], [10.325, 3.795, 20.188], [9.361, 10.484, 13.747], [3.285, 0.336, 23.892], [8.859, 2.078, 22.077], [4.934, 7.676, 16.859], [0.848, 7.33, 23.848], [0.844, 0.335, 23.843], [0.339, 2.188, 18.149], [6.487, 5.836, 19.842], [4.791, 7.137, 20.193], [9.975, 0.329, 22.368], [9.926, 5.772, 16.096], [7.779, 7.907, 13.297], [5.89, 9.4, 14.944], [2.068, 8.228, 12.207], [2.423, 3.769, 15.148], [9.834, 10.008, 11.593], [7.706, 10.118, 14.464], [1.972, 4.08, 10.585], [10.034, 1.788, 15.011], [9.607, 9.116, 18.363], [10.381, 8.058, 12.811], [9.425, 3.85, 16.233], [9.464, 6.022, 14.264], [1.258, 5.095, 15.678], [7.536, 1.325, 15.119], [0.346, 10.389, 16.369], [8.008, 6.365, 16.578], [1.398, 10.39, 12.181], [3.848, 0.607, 16.217], [5.558, 2.262, 15.853], [6.238, 5.974, 16.211], [3.589, 8.521, 14.011], [4.64, 2.518, 13.932], [3.842, 3.941, 16.322]]}, "structure_after_r2SCAN": {"cell_angstrom": [10.5, 10.5, 29.0], "elements": "Si O O Si O O Si O O O O O O O O O O O Si Si O Si O O O O Si Si O O Si O O Si Si O Si O Si Si O O O O Si Si O O O O O O O Si Si O O O Si Si Si O O Si O O O Si O O O Si O Hf Hf O Hf O O O Hf O O Hf O O O O O O Hf Hf Hf O O O O Hf O Hf Hf O O Hf Hf O O Hf O Hf Hf O Hf O Hf O Hf O O O O O Hf O O Hf O O O Hf O O O O O O O O O O O Hf O Hf Nb O O Y Nb Y Nb O Y O O O O O O O O O O Y Nb O O O", "tags": "110110010111001001101111011001000100010100000111100100100011011010001010111222122112212221121211222211121221122221121111221122121121211221221112111111111111111111111111", "positions_angstrom": [[6.91, 0.535, 11.264], [3.627, 6.908, 9.441], [6.627, 9.704, 5.243], [1.609, 1.405, 11.986], [9.083, 6.136, 11.556], [6.718, 4.893, 7.437], [4.509, 2.993, 8.15], [5.877, 2.961, 9.03], [7.6, 8.615, 7.535], [2.474, 4.214, 13.231], [4.582, 8.057, 11.551], [6.678, 10.314, 9.766], [5.556, 5.339, 5.1], [1.045, 4.351, 5.761], [4.047, 9.542, 9.585], [8.348, 3.036, 8.1], [1.243, 9.675, 5.374], [7.646, 4.933, 9.807], [2.891, 4.645, 11.726], [0.204, 8.68, 6.151], [6.752, 9.884, 12.466], [9.885, 8.632, 16.595], [5.782, 1.654, 11.617], [0.76, 8.478, 10.294], [4.457, 6.346, 7.22], [1.025, 2.106, 13.348], [4.636, 8.057, 9.955], [7.862, 9.688, 6.32], [9.864, 2.401, 6.064], [10.021, 4.115, 10.074], [4.021, 10.445, 8.26], [7.293, 3.114, 5.652], [2.915, 6.08, 5.127], [0.812, 3.22, 9.766], [3.371, 5.82, 8.282], [4.822, 3.277, 6.571], [7.117, 3.914, 8.681], [8.823, 8.836, 9.718], [1.555, 5.878, 6.016], [9.158, 5.461, 10.108], [3.652, 4.265, 8.7], [3.831, 10.454, 5.14], [1.917, 5.953, 7.598], [3.85, 1.557, 8.349], [6.113, 4.17, 6.098], [4.477, 2.403, 12.199], [6.185, 7.816, 9.51], [2.662, 6.193, 11.724], [10.534, 7.186, 16.248], [1.891, 1.73, 5.992], [5.171, 9.845, 7.278], [4.392, 3.941, 11.635], [8.015, 0.734, 6.809], [0.844, 2.901, 6.497], [9.236, 6.909, 12.973], [9.223, 9.119, 5.642], [2.683, 10.059, 7.424], [0.941, 3.118, 8.11], [10.262, 8.118, 9.115], [7.284, 8.942, 9.108], [2.395, 0.167, 5.938], [1.738, 1.621, 15.688], [6.339, 3.893, 15.601], [8.362, 2.306, 6.63], [3.16, 1.652, 11.631], [4.749, 7.971, 5.221], [0.517, 7.113, 5.759], [4.431, 6.442, 5.605], [9.774, 6.552, 9.02], [0.293, 8.938, 7.758], [0.75, 1.78, 10.588], [5.069, 9.499, 5.679], [6.587, -0.194, 19.613], [6.545, 1.872, 19.371], [5.713, 7.9, 13.184], [3.512, 8.631, 21.879], [4.63, 6.882, 22.168], [5.995, -0.12, 23.64], [2.002, 7.176, 19.469], [3.511, 5.136, 21.88], [4.627, -0.119, 22.166], [1.668, -0.217, 19.205], [8.418, 0.999, 11.27], [7.293, 8.625, 23.269], [3.512, 1.633, 21.878], [10.101, 6.866, 20.138], [8.763, 5.128, 21.88], [6.039, 1.625, 21.682], [8.437, -0.125, 23.691], [8.04, 1.548, 18.15], [4.171, 8.773, 15.721], [2.045, 8.63, 23.273], [1.008, 5.304, 19.494], [3.188, 3.383, 23.692], [2.644, 5.26, 18.021], [5.004, 3.456, 20.038], [8.437, 3.374, 23.69], [4.627, 3.384, 22.166], [8.442, 6.877, 23.697], [7.29, 1.625, 23.266], [2.166, 0.202, 17.18], [7.357, 7.068, 19.489], [5.76, 6.292, 14.308], [2.042, 1.632, 23.268], [3.687, 6.898, 18.306], [0.746, 3.382, 23.642], [8.764, 8.625, 21.879], [0.603, 8.622, 19.592], [5.322, 5.134, 17.902], [9.881, 6.877, 22.171], [9.877, 3.377, 22.167], [0.793, 8.62, 21.689], [7.292, 5.126, 23.269], [9.655, -0.419, 20.174], [7.934, 8.927, 19.753], [3.194, 6.884, 23.699], [1.247, 1.869, 19.61], [10.281, 5.019, 17.923], [2.868, 1.725, 18.318], [5.369, 2.156, 17.853], [6.041, 8.623, 21.685], [6.0, 6.877, 23.642], [3.802, 3.516, 18.349], [2.248, 3.618, 19.807], [5.996, 3.38, 23.64], [2.042, 5.132, 23.272], [2.831, 8.639, 17.293], [0.789, 1.625, 21.684], [7.577, 3.78, 19.337], [9.202, 3.123, 18.161], [6.04, 5.127, 21.684], [8.507, 8.892, 15.781], [0.79, 5.126, 21.686], [10.216, 3.34, 20.01], [9.426, 10.453, 13.683], [3.188, -0.117, 23.69], [8.762, 1.624, 21.876], [5.03, 7.29, 16.75], [0.751, 6.876, 23.647], [0.746, -0.118, 23.641], [0.25, 1.813, 17.906], [6.374, 5.383, 19.648], [4.694, 6.692, 20.004], [9.878, -0.124, 22.167], [9.975, 5.309, 15.918], [7.85, 7.767, 13.211], [5.954, 9.136, 14.788], [2.113, 8.125, 12.213], [2.437, 3.195, 14.802], [9.877, 9.914, 11.553], [7.777, 9.884, 14.338], [1.995, 3.984, 10.541], [10.142, 1.489, 15.149], [9.491, 8.638, 18.187], [10.452, 7.961, 12.857], [9.271, 3.44, 16.089], [9.492, 5.784, 14.125], [1.12, 4.429, 15.471], [7.488, 1.005, 15.117], [0.375, 9.912, 16.307], [7.992, 5.904, 16.442], [1.429, 10.316, 12.164], [3.949, 0.204, 16.131], [5.481, 1.895, 15.705], [6.236, 5.616, 16.039], [3.634, 8.221, 13.936], [4.299, 2.31, 13.823], [3.681, 3.452, 16.161]]}, "run_times": ["melt and quench of 2 cells with the learned potential PET-MAD, 64 runs (168 atoms): 2,430 to 6,181 s each on 4 vCPUs (AMD EPYC, Intel Xeon).", "r²SCAN relaxation, 128 runs (168 atoms): 105 to 1,023 s each on 16 vCPUs (AMD EPYC, Intel Xeon).", "HSE06 single point, 4 runs (168 atoms): 433 to 1,474 s each on 16 vCPUs (AMD EPYC, Intel Xeon)."]}